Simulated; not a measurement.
{"formula": "Sr2InSn", "space_group": "P4/mmm", "property": "Bader charges", "method": {"name": "r²SCAN, with Bader's analysis of the density", "program": "our DFT code", "known_error": "In our tests on over 100 crystals, our DFT code's and VASP's mean charges of an element differed by 0.01 e in the median, and by about 0.3 e at most, in perchlorates, where our DFT code's match a calculation with all the electrons."}, "notes": ["A Bader charge is not an oxidation state: in a salt it's usually smaller, and in an alloy it also counts how the atoms share the space.", "Our own script averages the atoms' charges, and gives any maximum of the density on a bond between two like atoms of a non-metal or metalloid to those atoms.", "Electrons between the atoms, as in an electride, count as an atom's unless the density has a maximum there.", "The values leave out spin–orbit coupling."], "structure": {"cell": {"a": 5.722, "c": 4.058}, "sites": [["Sr", "2e", 0, 0.5, 0.5], ["In", "1a", 0, 0, 0], ["Sn", "1c", 0.5, 0.5, 0]], "relaxed_in": "r²SCAN", "starting_structure": "a calculated one from the Alexandria database"}, "values": {"mean_charges_e": {"Sr": 1.3, "In": -1.1, "Sn": -1.5}, "mean_basin_volumes_Å3": {"Sr": 21.5, "In": 42.8, "Sn": 47.1}}, "ground_state": {"method": "r²SCAN", "program": "our DFT code", "energy_above_hull_meV_per_atom": 115, "magnetic_order": "none"}, "notes_on_the_results": {"notes": ["The remaining notes are on the crystal's structure and ground state.", "Another structure of this formula, one from Alexandria in space group P2_1/m, lies 105 meV per atom below the crystal."]}, "run_times": {"this_property": ["Our DFT code, r²SCAN single point with Bader charges (4 atoms, 1,568 k-points): 49 s on 4 vCPUs (Intel Xeon)."]}}